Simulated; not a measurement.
{"title": "SiH₄(g) + Cl* → H* + SiH₃Cl(g), at a surface Si atom on Cl-covered Si(110)", "sort": "exchange with a surface group", "process": "epitaxy on Si from the vapour, or its doping, pretreatment or contamination", "equation": "SiH₄(g) + Cl* → H* + SiH₃Cl(g)", "surface": "Cl-covered Si(110): unreconstructed. Each dangling bond bears Cl. That layer is crowded, so taking an atom from it also relieves strain. The site is a surface Si atom. In the equation, * marks a group on the surface.", "molecules": ["silane"], "series": [{"series": "exchange with a surface group, as the reaction changes (crystal: Si; face: (110); cover of the other sites: Cl; at a surface Si atom)", "what_changes": "the reaction", "here": "SiH₄(g) + Cl* → H* + SiH₃Cl(g)"}, {"series": "exchange with a surface group, as the face changes (reaction: SiH₄(g) + Cl* → H* + SiH₃Cl(g); crystal: Si; cover of the other sites: Cl)", "what_changes": "the face", "here": "(110), at a surface Si atom"}, {"series": "exchange with a surface group, as the crystal changes (reaction: SiH₄(g) + Cl* → H* + SiH₃Cl(g); face: (110); cover of the other sites: Cl)", "what_changes": "the crystal", "here": "Si, at a surface Si atom"}], "method": {"slab": "The slab has 5 atomic layers, and was built at the bulk's r²SCAN+rVV10 lattice constants. Its lowest layer is held, as is the underside's ending of H. The top's reconstruction and cover were chosen, and weren't tested against others. For this record DFT relaxed all but the 24 held atoms of the slab's 84 (Si₆₀H₁₂Cl₁₂), in a periodic cell of 11.53 by 10.87 Å at 90° (1.25 nm²) that is 27.5 Å high.", "dft": "Plane-wave PAW DFT in our DFT code, with a cutoff of 510 eV (around which the plane waves fade out), a 2×2 mesh of k-points shifted from Γ by 0.5 and 0.5 of a step, Gaussian smearing of 0.02 eV and a dipole correction. Each gas is one molecule in a box, at the same cutoff. Structures were converged on r²SCAN+rVV10's own forces, to 0.03 eV/Å unless a doubt says otherwise, by our optimiser, in which a learned potential only chooses the next point. Each energy is then a single point with a search for lower electronic states, magnetic ones included. The values in HSE06-D3(BJ), rev-vdW-DF2, RPBE and ωB97M-V are such single points on r²SCAN+rVV10's structures, and not those methods' own minima or saddles. RPBE has no dispersion term, so can put a state that dispersion binds, as it does a large adsorbed molecule, far too high.", "search": "Paths were searched with the potential PET-MAD (PET-MAD-S 1.6, learned from r²SCAN without spin), with D3(BJ) added. From 1 choice of reacting atoms it relaxed 99 poses with the bonds half made, tried to climb from 5 of them to saddles, and drove the bonds from 10 other starts, and found 13 paths, repeats included. One of the lowest paths was then tried in DFT. Each saddle has a negative curvature in DFT, and was followed down on both sides. A lower path, or another reaction altogether, may exist. Any barrier between the gas and the path's start wasn't searched for in DFT.", "clusters": "A value “on a cluster” is the slab's in ωB97M-V, plus the named method's less ωB97M-V's on H13ClSi5, which is cut from each structure around the reacting atoms, with H on its 9 cut bonds. A gas is its own cluster. Those runs are our DFT code's, all-electron and scalar-relativistic, with the functionals in x2c-TZVPPall with added diffuse functions, and with no counterpoise correction. CCSD(T) is on restricted Hartree–Fock orbitals, with a frozen core and frozen natural orbitals, in x2c-TZVPPall, and MP2 adds the step to x2c-QZVPPall with diffuse functions, without extrapolating. Whatever the cluster leaves out, such as most of a molecule's binding by dispersion, stays the hybrid's. As a test of the cut, the change from r²SCAN+rVV10 to ωB97M-V in the barrier differs by 0.10 eV between cluster and slab, or 5% of that value.", "zero_point_terms": "They are harmonic, from the vibrations of 10 atoms at and around the reacting bonds, with all the others held. Each is for r²SCAN+rVV10's own states, and needn't suit a method whose value is between others.", "warnings": "The optimiser's points go through the program's interface for dynamics, which can warn of a trajectory's energy whenever the search jumps to an unrelated structure. A real change of electronic state at a given structure shows against its single point, and is then listed as a doubt."}, "known_errors": ["This sort of step hasn't been checked against measurements. Where 17 of our saddles' energies from the gas were set against experiments, mostly for small molecules on silicon and metals, r²SCAN+rVV10 was off by 0.38 eV on average (70% of their mean size), and too low in 16. On the same structures the error was 0.30 eV (55%) in rev-vdW-DF2, 0.28 eV (51%) in RPBE.", "In 94 random steps of this kind, a second search with two to four times the tries found a path more than 0.1 eV lower, or one with no barrier, in 6, where barriers averaged 1.0 eV. Six slower ones hadn't ended, and neither search can find a mechanism that wasn't among its routes.", "On our structures, mostly of non-metals, VASP's single points repeated 133 of r²SCAN+rVV10's barriers to 0.008 eV on average (1% of their mean size), and 159 reaction energies to 0.012 eV (1%). A finer k-mesh moved such values by under 0.01 eV on average (under 1%), and by 0.17 eV at most.", "Energies are electronic ones, extrapolated to no smearing, with no zero-point, thermal or entropy terms and no spin–orbit coupling. They hold for this slab and coverage, and the slab's size wasn't varied for this case."], "reacting_bonds": {"site_and_mechanism": "the two bonds swap partners", "bonds_to_form": ["H86–Si5", "Si85–Cl83"], "bonds_to_break": ["H86–Si85", "Si5–Cl83"]}, "outcome": "One saddle was found on the path.", "values": [{"quantity": "barrier", "definition": "The energy of the saddle less that of the adsorbed complex. The path itself starts 0.04 eV above the latter, and no barrier between those two was calculated.", "eV": {"r²SCAN+rVV10": 2.31, "CCSD(T) on a cluster": 2.44, "HSE06-D3(BJ)": 2.23, "rev-vdW-DF2": 2.2, "RPBE": 2.83, "ωB97M-V": 2.38}, "agreement": "The slab's 4 methods with dispersion span 0.18 eV, or 8% of r²SCAN+rVV10's value.", "zero_point_term_to_add_eV": {"r²SCAN+rVV10": 0.02}}, {"quantity": "saddle's energy from the gas", "definition": "The energy of the saddle less that of the reactants apart. It's negative where the saddle lies below the gas's level.", "eV": {"r²SCAN+rVV10": 2.15, "CCSD(T) on a cluster": 2.25, "HSE06-D3(BJ)": 2.03, "rev-vdW-DF2": 2.03, "RPBE": 2.92, "ωB97M-V": 2.19}, "agreement": "The slab's 4 methods with dispersion agree on the sign, and span 0.16 eV, or 7% of r²SCAN+rVV10's value. RPBE, without dispersion, has the same sign as r²SCAN+rVV10.", "zero_point_term_to_add_eV": {"r²SCAN+rVV10": 0.05}}, {"quantity": "reverse barrier", "definition": "The energy of the saddle less that of the path's end.", "eV": {"r²SCAN+rVV10": 2.85, "CCSD(T) on a cluster": 2.98, "HSE06-D3(BJ)": 2.74, "rev-vdW-DF2": 2.74, "RPBE": 3.63, "ωB97M-V": 2.91}, "agreement": "The slab's 4 methods with dispersion span 0.17 eV, or 6% of r²SCAN+rVV10's value.", "zero_point_term_to_add_eV": {"r²SCAN+rVV10": 0.0}}, {"quantity": "largest rise", "definition": "Each method's own largest rise from one state to a later one, between the reactants and the products, among the states that it calculated. In r²SCAN+rVV10 it's from the adsorbed complex to the saddle.", "eV": {"r²SCAN+rVV10": 2.31, "CCSD(T) on a cluster": 2.44, "HSE06-D3(BJ)": 2.23, "rev-vdW-DF2": 2.2, "RPBE": 2.92, "ωB97M-V": 2.38}, "agreement": "The slab's 4 methods with dispersion span 0.18 eV, or 8% of r²SCAN+rVV10's value.", "zero_point_term_to_add_eV": {"r²SCAN+rVV10": 0.02}}, {"quantity": "adsorption energy", "definition": "The energy of the adsorbed complex less that of the reactants apart. It's negative where the gas binds, before it reacts. Only places near the reacting sites were searched.", "eV": {"r²SCAN+rVV10": -0.16, "CCSD(T) on a cluster": -0.19, "HSE06-D3(BJ)": -0.21, "rev-vdW-DF2": -0.16, "RPBE": 0.09, "ωB97M-V": -0.19}, "agreement": "The slab's 4 methods with dispersion agree on the sign, and span 0.05 eV, or 31% of r²SCAN+rVV10's value. RPBE, without dispersion, has the opposite sign to r²SCAN+rVV10.", "zero_point_term_to_add_eV": {"r²SCAN+rVV10": 0.03}}, {"quantity": "reaction energy", "definition": "The energy of the products apart less that of the reactants apart. It's negative where the step releases energy. The surface after was relaxed from this path's end, and may not be in its lowest form.", "eV": {"r²SCAN+rVV10": -0.46, "CCSD(T) on a cluster": -0.45, "HSE06-D3(BJ)": -0.41, "rev-vdW-DF2": -0.46, "RPBE": -0.83, "ωB97M-V": -0.44}, "agreement": "The slab's 4 methods with dispersion agree on the sign, and span 0.05 eV, or 11% of r²SCAN+rVV10's value. RPBE, without dispersion, has the same sign as r²SCAN+rVV10.", "zero_point_term_to_add_eV": {"r²SCAN+rVV10": 0.03}}, {"quantity": "reaction energy before anything leaves", "definition": "The energy of the path's end less that of the reactants apart.", "eV": {"r²SCAN+rVV10": -0.7, "CCSD(T) on a cluster": -0.74, "HSE06-D3(BJ)": -0.72, "rev-vdW-DF2": -0.7, "RPBE": -0.71, "ωB97M-V": -0.72}, "agreement": "The slab's 4 methods with dispersion agree on the sign, and span 0.02 eV, or 3% of r²SCAN+rVV10's value. RPBE, without dispersion, has the same sign as r²SCAN+rVV10.", "zero_point_term_to_add_eV": {"r²SCAN+rVV10": 0.05}}, {"quantity": "desorption energy of what leaves", "definition": "The energy of the products apart less that of the path's end. It includes the surface's relaxation afterwards, and no barrier to it was searched for.", "eV": {"r²SCAN+rVV10": 0.24, "CCSD(T) on a cluster": 0.28, "HSE06-D3(BJ)": 0.31, "rev-vdW-DF2": 0.24, "RPBE": -0.11, "ωB97M-V": 0.28}, "agreement": "The slab's 4 methods with dispersion agree on the sign, and span 0.07 eV, or 29% of r²SCAN+rVV10's value. RPBE, without dispersion, has the opposite sign to r²SCAN+rVV10.", "zero_point_term_to_add_eV": {"r²SCAN+rVV10": -0.01}}], "rate_constants": {"about": "log₁₀ of rates in s⁻¹ over one saddle at one site, by harmonic transition-state theory. Each takes its method's energies, and r²SCAN+rVV10's quantum vibrations of the atoms that the zero-point terms cover, with those under 50 cm⁻¹ raised to that. The spread is that of the methods with dispersion. It isn't the whole error, since tunnelling, other paths, anharmonic motion and the other atoms' entropy are left out. None is given where a barrier is too low for the theory, or from a molecule that the method binds by under 3kT. They haven't been checked against measurements, and aren't rates of growth or etching.", "tables": [{"of": "From the gas over the saddle. It's for a free site and an ideal gas at 1 Torr, and holds while adsorbed molecules mostly desorb again. None is given where they would mostly fill the site.", "rates": [{"celsius": 400, "log10_per_second": {"r²SCAN+rVV10": -14.3, "CCSD(T) on a cluster": -15.0, "HSE06-D3(BJ)": -13.4, "rev-vdW-DF2": -13.4, "RPBE": -20.1, "ωB97M-V": -14.6}, "spread_in_decades": 1.6}, {"celsius": 600, "log10_per_second": {"r²SCAN+rVV10": -10.4, "CCSD(T) on a cluster": -11.0, "HSE06-D3(BJ)": -9.7, "rev-vdW-DF2": -9.8, "RPBE": -14.9, "ωB97M-V": -10.7}, "spread_in_decades": 1.3}, {"celsius": 800, "log10_per_second": {"r²SCAN+rVV10": -8.0, "CCSD(T) on a cluster": -8.4, "HSE06-D3(BJ)": -7.4, "rev-vdW-DF2": -7.4, "RPBE": -11.6, "ωB97M-V": -8.2}, "spread_in_decades": 1.0}, {"celsius": 1000, "log10_per_second": {"r²SCAN+rVV10": -6.2, "CCSD(T) on a cluster": -6.6, "HSE06-D3(BJ)": -5.8, "rev-vdW-DF2": -5.8, "RPBE": -9.3, "ωB97M-V": -6.4}, "spread_in_decades": 0.8}]}, {"of": "From the adsorbed complex over the saddle. The molecule can desorb instead, so this doesn't rank gases by how readily they react.", "rates": [{"celsius": 400, "log10_per_second": {"r²SCAN+rVV10": null, "CCSD(T) on a cluster": null, "HSE06-D3(BJ)": -6.5, "rev-vdW-DF2": null, "RPBE": null, "ωB97M-V": null}}]}, {"of": "Backwards from the path's end over the saddle. The molecule can desorb instead, so this doesn't rank gases by how readily they react.", "rates": [{"celsius": 400, "log10_per_second": {"r²SCAN+rVV10": -10.9, "CCSD(T) on a cluster": -11.9, "HSE06-D3(BJ)": -10.1, "rev-vdW-DF2": -10.0, "RPBE": null, "ωB97M-V": -11.4}, "spread_in_decades": 1.9}, {"celsius": 600, "log10_per_second": {"r²SCAN+rVV10": -6.0, "CCSD(T) on a cluster": -6.8, "HSE06-D3(BJ)": -5.4, "rev-vdW-DF2": -5.4, "RPBE": null, "ωB97M-V": -6.4}, "spread_in_decades": 1.4}, {"celsius": 800, "log10_per_second": {"r²SCAN+rVV10": null, "CCSD(T) on a cluster": null, "HSE06-D3(BJ)": -2.5, "rev-vdW-DF2": null, "RPBE": null, "ωB97M-V": null}}]}]}, "states": {"about": "All of these are r²SCAN+rVV10's, unless a key names another method. An atom's number is its place in the cell, and a bonded neighbour is any atom within about 1.3 times the sum of the covalent radii, which at a saddle can be a mere contact. Energies count from the surface before the step, with any arriving gas far away. An imaginary wavenumber is from DFT's curvature along a direction that the optimiser's model gave, so its size is a lower limit. Stiff vibrations are the harmonic ones above 1300 cm⁻¹, of the atoms around the reacting bonds alone. Bader's charges are left out where their basins were doubtful, and on a slab with covalent bonds between like atoms, where their signs can mislead. Löwdin's are on another scale, and are too positive by the electrons that their orbitals miss, as their mean shows. A slab's gap and edges are those of the whole thin slab at its k-points, surface states and underside included, so they aren't the material's own. Those points omit Γ, so they can overstate even the slab's gap, and serve only to compare states. Where a molecule has no bound empty level, its LUMO is a state of its box. The dipole is the whole cell's, and is positive where its positive end is on top.", "in_order": [{"state": "the surface before the step", "is": "a minimum", "lengths_Å": {"Si5–Cl83": 2.05}, "bonded_neighbours_Å": {"Si5": "Cl83 2.05, Si3 2.32, Si2 2.32, Si17 2.34", "Cl83": "Si5 2.05"}, "loewdin_charges_e": {"Si5": 0.34, "Cl83": -0.18, "mean of all atoms": 0.05}, "gap_eV": {"r²SCAN+rVV10": 2.05, "HSE06-D3(BJ)": 2.49}, "band_edges_from_the_vacuum_eV": {"r²SCAN+rVV10": {"highest_filled": -6.44, "lowest_empty": -4.39}, "HSE06-D3(BJ)": {"highest_filled": -6.77, "lowest_empty": -4.28}}, "dipole_e_Å": -0.85}, {"state": "the arriving gas", "is": "a molecule of SiH₄", "lengths_Å": {"H86–Si85": 1.48}, "stiff_vibrations_per_cm": [2237, 2242, 2243, 2244], "bonded_neighbours_Å": {"Si85": "H88 1.48, H87 1.48, H86 1.48, H89 1.48", "H86": "Si85 1.48"}, "loewdin_charges_e": {"Si85": 0.56, "H86": -0.08, "mean of all atoms": 0.05}, "homo_lumo_gap_eV": {"r²SCAN+rVV10": 8.81, "HSE06-D3(BJ)": 9.0}}, {"state": "the adsorbed complex", "is": "a minimum off the path, the lowest that was found with the gas whole, which may lie at another site", "energy_eV": -0.16, "lengths_Å": {"H86–Si85": 1.48, "Si85–Cl83": 3.8, "Si85–Cl74": 3.94}, "stiff_vibrations_per_cm": [2230, 2236, 2238, 2238], "bonded_neighbours_Å": {"Cl74": "Si3 2.05", "Cl83": "Si5 2.05", "Si85": "H89 1.48, H87 1.48, H88 1.48, H86 1.48", "H86": "Si85 1.48"}, "loewdin_charges_e": {"Cl74": -0.18, "Cl83": -0.18, "Si85": 0.54, "H86": -0.09, "mean of all atoms": 0.05}, "gap_eV": {"r²SCAN+rVV10": 2.05, "HSE06-D3(BJ)": 2.49}, "dipole_e_Å": -0.86}, {"state": "the path's start", "is": "a minimum", "energy_eV": -0.12, "lengths_Å": {"H86–Si5": 4.64, "Si85–Cl83": 3.92, "H86–Si85": 1.48, "Si5–Cl83": 2.04}}, {"state": "the saddle", "is": "a saddle", "energy_eV": 2.15, "lengths_Å": {"H86–Si5": 1.65, "Si85–Cl83": 2.28, "H86–Si85": 1.84, "Si5–Cl83": 2.23}, "angles_deg": {"Si85–H86–Si5": 128, "Cl83–Si5–H86": 74, "H86–Si85–Cl83": 70, "Si5–Cl83–Si85": 88}, "imaginary_wavenumber_per_cm": 225, "stiff_vibrations_per_cm": [1507, 2186, 2247, 2283], "bonded_neighbours_Å": {"Si5": "H86 1.65, Cl83 2.23, Si3 2.32, Si2 2.32, Si17 2.42", "Cl83": "Si5 2.23, Si85 2.28", "Si85": "H88 1.47, H87 1.47, H89 1.49, H86 1.84, Cl83 2.28", "H86": "Si5 1.65, Si85 1.84"}, "loewdin_charges_e": {"Si5": 0.31, "Cl83": -0.1, "Si85": 0.71, "H86": -0.16, "mean of all atoms": 0.05}, "gap_eV": {"r²SCAN+rVV10": 1.96, "HSE06-D3(BJ)": 2.39}, "dipole_e_Å": -0.62}, {"state": "the path's end", "is": "a minimum", "energy_eV": -0.7, "lengths_Å": {"H86–Si5": 1.48, "Si85–Cl83": 2.06, "H86–Si85": 4.45, "Si5–Cl83": 4.18}, "stiff_vibrations_per_cm": [2247, 2257, 2261, 2261], "bonded_neighbours_Å": {"Si5": "H86 1.48, Si17 2.31, Si2 2.32, Si3 2.32", "Cl83": "Si85 2.06", "Si85": "H87 1.48, H88 1.48, H89 1.48, Cl83 2.06", "H86": "Si5 1.48"}, "loewdin_charges_e": {"Si5": 0.13, "Cl83": -0.26, "Si85": 0.79, "H86": -0.01, "mean of all atoms": 0.05}, "gap_eV": {"r²SCAN+rVV10": 2.05, "HSE06-D3(BJ)": 2.49}, "dipole_e_Å": -0.67}, {"state": "the surface after the step", "is": "a minimum", "lengths_Å": {"H86–Si5": 1.48}, "stiff_vibrations_per_cm": [2244], "bonded_neighbours_Å": {"Si5": "H86 1.48, Si17 2.31, Si2 2.32, Si3 2.32", "H86": "Si5 1.48"}, "loewdin_charges_e": {"Si5": 0.13, "H86": -0.01, "mean of all atoms": 0.05}, "gap_eV": {"r²SCAN+rVV10": 2.05, "HSE06-D3(BJ)": 2.49}, "band_edges_from_the_vacuum_eV": {"r²SCAN+rVV10": {"highest_filled": -6.4, "lowest_empty": -4.35}, "HSE06-D3(BJ)": {"highest_filled": -6.72, "lowest_empty": -4.24}}, "dipole_e_Å": -0.82}, {"state": "the leaving gas", "is": "a molecule of SiH₃Cl", "lengths_Å": {"Si85–Cl83": 2.05}, "stiff_vibrations_per_cm": [2247, 2256, 2257], "bonded_neighbours_Å": {"Cl83": "Si85 2.05", "Si85": "H87 1.48, H88 1.48, H89 1.48, Cl83 2.05"}, "loewdin_charges_e": {"Cl83": -0.26, "Si85": 0.8, "mean of all atoms": 0.06}, "homo_lumo_gap_eV": {"r²SCAN+rVV10": 7.31, "HSE06-D3(BJ)": 7.87}}]}, "structures": {"about": "Positions in Å of the reacting groups and the atoms that hold them, with the vacuum along +z. The slab is periodic in its plane, so two bonded atoms may be printed a cell apart. The minima and saddles are r²SCAN+rVV10's.", "the path's start": "Si2 3.84 1.41 14.84; Si3 7.69 1.41 14.84; Si5 5.77 2.70 14.77; Si17 5.77 4.10 12.91; Cl83 5.77 3.65 16.58; Si85 5.81 2.38 20.28; H86 5.77 1.36 19.21; H87 4.59 2.26 21.12; H88 7.01 2.17 21.12; H89 5.85 3.73 19.69", "the saddle": "Si2 3.82 1.37 14.81; Si3 7.71 1.37 14.81; Si5 5.77 2.63 14.98; Si17 5.77 4.00 13.00; Cl83 5.76 4.57 16.06; Si85 5.77 3.40 18.02; H86 5.77 2.25 16.58; H87 4.50 2.74 18.37; H88 7.03 2.74 18.37; H89 5.77 4.71 18.72", "the path's end": "Si2 3.89 1.45 14.84; Si3 7.64 1.45 14.84; Si5 5.77 2.81 14.79; Si17 5.77 4.09 12.86; Cl83 5.83 3.56 18.89; Si85 5.75 1.91 20.12; H86 5.76 3.64 16.01; H87 4.51 1.16 19.82; H88 6.94 1.07 19.86; H89 5.74 2.38 21.52"}, "run_times": ["relaxations with the learned potential PET-MAD and D3(BJ) (84 atoms): 43 s on 8 vCPUs (AMD EPYC).", "search for the step's paths with the learned potential PET-MAD and D3(BJ) (89 atoms): 1,842 s on 16 vCPUs (AMD EPYC).", "r²SCAN+rVV10 relaxation in our DFT code, with the learned potential PET-MAD choosing the steps, 4 runs (84 to 89 atoms): 34 to 99 s each on 16 vCPUs (AMD EPYC).", "r²SCAN+rVV10 single point in our DFT code, with a search for lower electronic states, 7 runs (84 to 89 atoms): 54 to 106 s each on 16 vCPUs (AMD EPYC, Intel Xeon).", "r²SCAN+rVV10 relaxation of a molecule in our DFT code, with the learned potential PET-MAD choosing the steps, 2 runs (5 atoms): 19 to 32 s each on 8 vCPUs (AMD EPYC).", "r²SCAN+rVV10 single point of a molecule in our DFT code, with a search for lower electronic states, 2 runs (5 atoms): 20 to 37 s each on 8 vCPUs (AMD EPYC).", "r²SCAN+rVV10 search for saddles and their ends in our DFT code, with the learned potential PET-MAD choosing the steps (89 atoms): 505 s on 16 vCPUs (AMD EPYC).", "rev-vdW-DF2 single point of a molecule in our DFT code, with a search for lower electronic states, 2 runs (5 atoms): 10 to 19 s each on 8 vCPUs (AMD EPYC).", "RPBE single point of a molecule in our DFT code, with a search for lower electronic states, 2 runs (5 atoms): 6 to 11 s each on 8 vCPUs (AMD EPYC).", "HSE06-D3(BJ) single point of a molecule in our DFT code, with a search for lower electronic states, 2 runs (5 atoms): 15 to 26 s each on 8 vCPUs (AMD EPYC).", "ωB97M-V single point of a molecule in our DFT code, with a search for lower electronic states, 2 runs (5 atoms): 37 to 70 s each on 8 vCPUs (AMD EPYC).", "rev-vdW-DF2 single point in our DFT code, with a search for lower electronic states (84 atoms): 50 s on 16 vCPUs (AMD EPYC).", "RPBE single point in our DFT code, with a search for lower electronic states (84 atoms): 40 s on 16 vCPUs (AMD EPYC).", "HSE06-D3(BJ) single point in our DFT code, with a search for lower electronic states (84 atoms): 14 s on one H200.", "ωB97M-V single point in our DFT code, with a search for lower electronic states (84 atoms): 48 s on one H200.", "rev-vdW-DF2 single points on 4 structures in our DFT code, with a search for lower electronic states (89 atoms): 227 s on 16 vCPUs (AMD EPYC).", "RPBE single points on 4 structures in our DFT code, with a search for lower electronic states (89 atoms): 161 s on 16 vCPUs (AMD EPYC).", "HSE06-D3(BJ) single points on 4 structures in our DFT code, with a search for lower electronic states (89 atoms): 54 s on one H200.", "ωB97M-V single points on 4 structures in our DFT code, with a search for lower electronic states (89 atoms): 170 s on one H200.", "r²SCAN+rVV10 force constants by finite differences in our DFT code, 5 runs (84 to 89 atoms): 253 to 675 s each on 16 vCPUs (AMD EPYC, Intel Xeon).", "r²SCAN+rVV10 force constants by finite differences in our DFT code, 2 runs (5 atoms): 48 to 89 s each on 8 vCPUs (AMD EPYC).", "single points of a molecule or a capped cluster in HSE06-D3(BJ), ωB97M-V, r²SCAN+rVV10, in a triple-zeta basis, in our DFT code, 7 runs (5 to 19 atoms): 3 to 19 s each on 8 vCPUs (AMD EPYC).", "CCSD(T) of a molecule or a capped cluster in a triple-zeta basis, with MP2 in a quadruple-zeta one, in our DFT code, 4 runs (5 to 14 atoms): 4 to 58 s each on 8 vCPUs (AMD EPYC).", "CCSD(T) of a molecule or a capped cluster in a triple-zeta basis, with MP2 in a quadruple-zeta one, in our DFT code, 3 runs (19 atoms): 43 to 64 s each on 16 vCPUs (AMD EPYC)."]}